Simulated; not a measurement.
{"formula": "CaCO3", "space_group": "R-3c", "property": "relaxed structure and ground state", "method": {"name": "vdW-DF2", "program": "VASP 6.6.1", "in_general": "The crystal is relaxed with density functional theory in VASP, a plane-wave PAW code, using vdW-DF2, a nonlocal van der Waals functional, with spin. DFT starts from a learned potential's guess (PET-MAD or PET-OMat) where that lies near the starting structure, and from the starting structure too where the guess goes far. A few collinear magnetic orders are tried wherever a moment survives, and the relaxation keeps the starting symmetry unless such an order lowers it. All this is at 0 K, for perfectly ordered crystals, without zero-point energy, spin–orbit coupling or a Hubbard U. VASP gives the energies, forces and stresses, and our own optimiser moves the atoms and the cell, with the stress corrected for the finite cutoff."}, "values": {"volume_Å3_per_atom": 12.82, "density_g_per_cm3": 2.59, "formation_energy_eV_per_atom": -2.469, "band_gap_eV": 4.97, "least_direct_gap_eV": 5.1, "magnetic_order": "none"}, "structure": {"cell": {"a": 5.083, "c": 17.189}, "sites": [["Ca", "6b", 0, 0, 0], ["C", "6a", 0, 0, 0.25], ["O", "18e", 0.2565, 0, 0.25]], "relaxed_in": "vdW-DF2", "starting_structure": "a measured one from the Crystallography Open Database", "before_relaxation": {"space_group": "R-3c", "cell": {"a": 4.988, "c": 17.061}, "sites": [["Ca", "6b", 0, 0, 0], ["C", "6a", 0, 0, 0.25], ["O", "18e", 0.2567, 0, 0.25]]}}, "measured": ["Measured at 297 K: a = 4.988 Å and c = 17.061 Å (Markgraf and Reeder, American Mineralogist 70, 590, 1985; COD 9000965). The relaxed volume is 4.6% larger. In the measured cell, the relaxed fractional coordinates put every atom within 0.01 Å of its measured place."], "notes_on_the_results": {"notes": ["Relaxed CaCO₃: space group R-3c, 10 atoms in the primitive cell, 12.82 Å³ per atom, 2.59 g/cm³", "Neighbours: Ca has 6 O at 2.39 Å [CaO₆ octahedron]. C has 3 O at 1.30 Å. O has 1 C at 1.30 Å and 2 Ca at 2.39 Å.", "Formation energy: −2.469 eV per atom, from fcc Ca (space group Fm-3m), graphite (space group P6_3/mmc) and O₂ molecules.", "Magnetism: no moments survive from a start with parallel spins.", "Band gap (vdW-DF2): 4.97 eV, indirect, from the zone-boundary point k = (0, 0.5, 1) to a point near k = (0, 0, 1.14). The least direct gap is 5.10 eV, at the zone-boundary point k = (0, 0.5, 1). Here k is in the reciprocal axes of the conventional cell."]}, "run_times": {"this_calculation": ["VASP, vdW-DF2 single point, 2 runs (10 atoms): 36 s (50 k-points, spin-polarised, light settings) and 72 s (196 k-points) on 16 vCPUs.", "The learned potential PET-OMat, finite-difference Hessian to precondition DFT's relaxation (10 atoms): 12 s on 4 vCPUs (Intel Xeon).", "VASP, vdW-DF2 relaxation (10 atoms, 50 k-points, 4 steps): 1.7 min on 16 vCPUs (AMD EPYC).", "VASP, vdW-DF2 single point with band energies (10 atoms, 108 k-points, bands at 78 k-points): 65 s on 16 vCPUs (AMD EPYC).", "Together these used 74 vCPU-minutes."]}}